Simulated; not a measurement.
{"formula": "CsTl", "space_group": "Fddd", "property": "refractive index and optical absorption", "method": {"name": "r²SCAN by independent particles, moved to HSE06's gap, without excitons, local fields, phonons or spin–orbit coupling", "program": "dft", "known_error": "In our tests on 54 crystals with direct gaps over 1.2 eV, it missed the refractive index measured below the gap by 3% on average, while Abbe numbers were about a quarter too high, and absorption near the edge was often only half the measured."}, "notes": ["If p, d or f levels of Tl form a band edge, spin–orbit coupling mixes them, which can brighten a weak or forbidden transition, though not one that parity forbids, and can shrink the spread between polarisations."], "caution": "Some of these results are doubtful; see the notes after them.", "structure": {"origin_choice": 2, "cell": {"a": 9.43, "b": 15.169, "c": 32.697}, "sites": [["Cs", "16f", 0.125, 0.2538, 0.125], ["Cs", "16g", 0.125, 0.125, 0.2749], ["Cs", "16g", 0.125, 0.125, 0.466], ["Tl", "16f", 0.125, 0.5027, 0.125], ["Tl", "32h", 0.0596, 0.3719, 0.9283]], "relaxed_in": "r²SCAN", "starting_structure": "a calculated one from the Open Quantum Materials Database"}, "values": {"refractive_index_at_long_wavelengths": 4.11, "electronic_permittivity": 16.9, "refractive_index_at_589_nm": 2.69, "refractive_index_at_589_nm_by_polarisation": {"along a": 2.94, "along b": 2.47, "along c": 2.65}, "birefringence_at_long_wavelengths": 0.899, "birefringence_at_589_nm": 0.468, "abbe_number": null, "onset_of_direct_absorption_at_1_per_μm_eV": 0.65, "onset_above_band_gap_eV": 0.12, "onset_of_direct_absorption_at_10_per_μm_eV": 0.85, "direct_absorption_at_589_nm_per_μm": 53, "efficiency_of_an_ideal_solar_cell_0.5_μm_thick_by_direct_absorption_percent": 15.1}, "ground_state": {"method": "r²SCAN", "program": "dft", "energy_above_hull_meV_per_atom": 0, "magnetic_order": "none"}, "notes_on_the_results": {"notes": ["Every transition is moved up by 0.04 eV, which makes the least direct gap 0.60 eV, as in HSE06. The band gap in HSE06 is 0.53 eV, and without phonons nothing is absorbed between the two.", "The transition across r²SCAN's least direct gap, at Γ, is weak: its Kane energy 2|p|²/m is 0.02 eV, as a mean over polarisations (0.00 along a, 0.07 along b and 0.00 along c). That is summed over the 2 transitions within about 0.03 eV of the lowest. The first transition at that point whose mean Kane energy is 1 eV or more lies 0.23 eV higher.", "Some polarisation reaches 1 per μm at 0.62 eV, and at 0.83 eV all of them do, a spread of 0.21 eV. By axis, it is first reached at 0.62 eV along a, 0.83 eV along b and 0.71 eV along c.", "Up to 8 eV, the mean ε₂, smoothed by 0.1 eV, has peaks of 22 at 1.4 eV and 3.4 at 4.9 eV.", "Light of 589 nm lies above the direct gap, so the index there is the real part of a complex one, which we haven't tested and which can change fast with the wavelength. The mean index doesn't rise from 656 nm to 486, where it is 2.99 and 2.35, so it has no Abbe number.", "Sunlight (AM1.5G) offers 65.7 mA/cm² above the band gap of 0.53 eV, of which a film 500 nm thick on a mirror, with no reflection at its front, absorbs 61.0 by direct transitions. With only the radiative loss of a perfect absorber with that gap, a film's efficiency would be 15.1%.", "Spin–orbit coupling, which is left out, narrows the least direct gap by 0.08 eV, and may move the onsets by as much.", "The onsets share the error of HSE06's gap. In our tests on 27 semiconductors to which it gave under 1 eV, HSE06 missed the measured gap by 0.2 eV on average.", "The remaining notes are on the crystal's structure and ground state.", "The ground state's band edges weren't searched for again with spin–orbit coupling, so its gap with that may be too wide.", "In r²SCAN, a gap as narrow as this crystal's is often half the real one, or less."]}, "run_times": {"this_property": ["HSE06 single point with band energies (24 atoms, 9 k-points, bands at 5 k-points): 50 s on 32 vCPUs (AMD EPYC).", "r²SCAN single point with independent-particle optics (24 atoms, 32 k-points, 321 bands, k·p interpolation between the k-points): 82 s on 16 vCPUs (AMD EPYC).", "r²SCAN single point with independent-particle optics (24 atoms, 32 k-points, 1 k-point for the optics, 46 empty bands): 37 s on 16 vCPUs (AMD EPYC).", "Together these used 58 vCPU-minutes."]}}